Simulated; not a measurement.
{"series": "Guests put into the same voids of amorphous Pd₇₈Cu₆Si₁₆", "what_changes": "the guest", "about": "These values are gathered from the members' own records, and the series may have further members that aren't given here. A pair of members is compared in the methods that have both. The methods disagree on it if two put it in opposite orders, each by more than any stated margin, and it's otherwise too close to tell if one is within that margin. Signs are counted likewise. A percentage is null where the mean size is within the margin. Agreement between methods doesn't show that they're right.", "quantities": [{"quantity": "the mean solution energy of an extra atom that was put into a void, against its element, in eV", "methods_and_checks": ["Plane-wave PAW DFT, on paths that a learned potential proposed, in cells of 100 to 120 atoms that learned potentials quenched. The other methods are single points on them, and PBEsol's and RPBE's are scaled to their own volumes. This missed its check. In 16 scored cases in Pd–Cu–Si and Fe–Ni–B glasses, the main method's mean barrier was on average 58% from the measured activation energy of diffusion (as tabulated by Faupel et al., Rev. Mod. Phys., 2003), and too low in all, where our mark was 25%. So these single hops' barriers and rates shouldn't be taken for those of long-range diffusion. Changes between guests in one glass were off by a mean of 0.84 eV, or 95% of their measured size, and 29 of the 45 over 0.3 eV had the right sign. No solution energy was checked. Sites differ, so in nitrides and carbides a case's mean solution energy has a standard error of about 0.24 eV (34% of its typical size), and its mean barrier one of 0.23 eV (18%). In other hosts those are 0.16 eV (26%) and 0.18 eV (16%)."], "members": [{"member": "W", "note": "In 3 of 6 places it took a host atom's site.", "r²SCAN": 1.26, "PBEsol": 0.88, "RPBE": 1.07}, {"member": "Ir", "note": "In 3 of 6 places it took a host atom's site.", "r²SCAN": 1.14, "PBEsol": 1.14, "RPBE": 1.08}, {"member": "Pt", "note": "In 2 of 6 places it took a host atom's site. Its record has doubts on 1 of 6 places.", "r²SCAN": 0.36, "PBEsol": 0.34, "RPBE": 0.35}, {"member": "Au", "note": "In 2 of 6 places it took a host atom's site. Its record has doubts on 2 of 6 places.", "r²SCAN": 0.58, "PBEsol": 0.55, "RPBE": 0.54}, {"member": "Hg", "note": "In 3 of 6 places it took a host atom's site.", "r²SCAN": 0.38, "PBEsol": 0.29, "RPBE": 0.76}, {"member": "Tl", "note": "In 4 of 6 places it took a host atom's site.", "r²SCAN": 0.19, "PBEsol": 0.15, "RPBE": 0.38}, {"member": "Pb", "note": "In 5 of 6 places it took a host atom's site.", "r²SCAN": -0.16, "PBEsol": -0.18, "RPBE": -0.02}, {"member": "Bi", "note": "In 3 of 6 places it took a host atom's site.", "r²SCAN": 0.05, "PBEsol": -0.13, "RPBE": 0.0}], "agreement": {"margin": 0.05, "all methods": {"on_each_member's_sign": {"agree": 6, "disagree": 0, "too_close_to_tell": 2}, "on_each_pair's_order": {"agree": 23, "disagree": 2, "too_close_to_tell": 3}}, "PBEsol against r²SCAN": {"on_each_member's_sign": {"agree": 7, "disagree": 0, "too_close_to_tell": 1}, "on_each_pair's_order": {"agree": 25, "disagree": 1, "too_close_to_tell": 2}, "mean_difference": -0.095, "mean_absolute_difference_as_percent_of_the_mean_size": 18.4, "mean_absolute_difference_in_changes_between_members_as_percent_of_their_mean_size": 22.2}, "RPBE against r²SCAN": {"on_each_member's_sign": {"agree": 6, "disagree": 0, "too_close_to_tell": 2}, "on_each_pair's_order": {"agree": 23, "disagree": 1, "too_close_to_tell": 4}, "mean_difference": 0.045, "mean_absolute_difference_as_percent_of_the_mean_size": 25.7, "mean_absolute_difference_in_changes_between_members_as_percent_of_their_mean_size": 35.2}}}, {"quantity": "the mean barrier of the lowest single hop that was found from where it came to rest, in eV", "methods_and_checks": ["Plane-wave PAW DFT, on paths that a learned potential proposed, in cells of 100 to 120 atoms that learned potentials quenched. The other methods are single points on them, and PBEsol's and RPBE's are scaled to their own volumes. This missed its check. In 16 scored cases in Pd–Cu–Si and Fe–Ni–B glasses, the main method's mean barrier was on average 58% from the measured activation energy of diffusion (as tabulated by Faupel et al., Rev. Mod. Phys., 2003), and too low in all, where our mark was 25%. So these single hops' barriers and rates shouldn't be taken for those of long-range diffusion. Changes between guests in one glass were off by a mean of 0.84 eV, or 95% of their measured size, and 29 of the 45 over 0.3 eV had the right sign. No solution energy was checked. Sites differ, so in nitrides and carbides a case's mean solution energy has a standard error of about 0.24 eV (34% of its typical size), and its mean barrier one of 0.23 eV (18%). In other hosts those are 0.16 eV (26%) and 0.18 eV (16%)."], "members": [{"member": "W", "note": "In 3 of 6 places it took a host atom's site.", "r²SCAN": 0.9, "PBEsol": 0.97, "RPBE": 0.85}, {"member": "Ir", "note": "In 3 of 6 places it took a host atom's site.", "r²SCAN": 0.96, "PBEsol": 1.05, "RPBE": 0.89}, {"member": "Pt", "note": "In 2 of 6 places it took a host atom's site. Its record has doubts on 1 of 6 places.", "r²SCAN": 0.77, "PBEsol": 0.78, "RPBE": 0.71}, {"member": "Au", "note": "In 2 of 6 places it took a host atom's site. Its record has doubts on 2 of 6 places.", "r²SCAN": 0.74, "PBEsol": 0.79, "RPBE": 0.66}, {"member": "Hg", "note": "In 3 of 6 places it took a host atom's site.", "r²SCAN": 0.7, "PBEsol": 0.8, "RPBE": 0.66}, {"member": "Tl", "note": "In 4 of 6 places it took a host atom's site.", "r²SCAN": 0.95, "PBEsol": 1.0, "RPBE": 0.9}, {"member": "Pb", "note": "In 5 of 6 places it took a host atom's site.", "r²SCAN": 1.2, "PBEsol": 1.26, "RPBE": 1.1}, {"member": "Bi", "note": "In 3 of 6 places it took a host atom's site.", "r²SCAN": 0.98, "PBEsol": 1.16, "RPBE": 0.86}], "agreement": {"margin": 0.05, "all methods": {"on_each_member's_sign": {"agree": 8, "disagree": 0}, "on_each_pair's_order": {"agree": 19, "disagree": 0, "too_close_to_tell": 9}}, "PBEsol against r²SCAN": {"on_each_member's_sign": {"agree": 8, "disagree": 0}, "on_each_pair's_order": {"agree": 21, "disagree": 0, "too_close_to_tell": 7}, "mean_difference": 0.0763, "mean_absolute_difference_as_percent_of_the_mean_size": 8.5, "mean_absolute_difference_in_changes_between_members_as_percent_of_their_mean_size": 29.5}, "RPBE against r²SCAN": {"on_each_member's_sign": {"agree": 8, "disagree": 0}, "on_each_pair's_order": {"agree": 19, "disagree": 0, "too_close_to_tell": 9}, "mean_difference": -0.0712, "mean_absolute_difference_as_percent_of_the_mean_size": 7.9, "mean_absolute_difference_in_changes_between_members_as_percent_of_their_mean_size": 17.1}}}, {"quantity": "the mean energy at that hop's top, against the guest's element, in eV", "methods_and_checks": ["Plane-wave PAW DFT, on paths that a learned potential proposed, in cells of 100 to 120 atoms that learned potentials quenched. The other methods are single points on them, and PBEsol's and RPBE's are scaled to their own volumes. This missed its check. In 16 scored cases in Pd–Cu–Si and Fe–Ni–B glasses, the main method's mean barrier was on average 58% from the measured activation energy of diffusion (as tabulated by Faupel et al., Rev. Mod. Phys., 2003), and too low in all, where our mark was 25%. So these single hops' barriers and rates shouldn't be taken for those of long-range diffusion. Changes between guests in one glass were off by a mean of 0.84 eV, or 95% of their measured size, and 29 of the 45 over 0.3 eV had the right sign. No solution energy was checked. Sites differ, so in nitrides and carbides a case's mean solution energy has a standard error of about 0.24 eV (34% of its typical size), and its mean barrier one of 0.23 eV (18%). In other hosts those are 0.16 eV (26%) and 0.18 eV (16%)."], "members": [{"member": "W", "note": "In 3 of 6 places it took a host atom's site.", "r²SCAN": 2.17, "PBEsol": 1.86, "RPBE": 1.92}, {"member": "Ir", "note": "In 3 of 6 places it took a host atom's site.", "r²SCAN": 2.1, "PBEsol": 2.19, "RPBE": 1.97}, {"member": "Pt", "note": "In 2 of 6 places it took a host atom's site. Its record has doubts on 1 of 6 places.", "r²SCAN": 1.13, "PBEsol": 1.12, "RPBE": 1.06}, {"member": "Au", "note": "In 2 of 6 places it took a host atom's site. Its record has doubts on 2 of 6 places.", "r²SCAN": 1.32, "PBEsol": 1.34, "RPBE": 1.2}, {"member": "Hg", "note": "In 3 of 6 places it took a host atom's site.", "r²SCAN": 1.09, "PBEsol": 1.08, "RPBE": 1.42}, {"member": "Tl", "note": "In 4 of 6 places it took a host atom's site.", "r²SCAN": 1.14, "PBEsol": 1.15, "RPBE": 1.29}, {"member": "Pb", "note": "In 5 of 6 places it took a host atom's site.", "r²SCAN": 1.04, "PBEsol": 1.08, "RPBE": 1.08}, {"member": "Bi", "note": "In 3 of 6 places it took a host atom's site.", "r²SCAN": 1.02, "PBEsol": 1.04, "RPBE": 0.85}], "agreement": {"margin": 0.05, "all methods": {"on_each_member's_sign": {"agree": 8, "disagree": 0}, "on_each_pair's_order": {"agree": 18, "disagree": 4, "too_close_to_tell": 6}}, "PBEsol against r²SCAN": {"on_each_member's_sign": {"agree": 8, "disagree": 0}, "on_each_pair's_order": {"agree": 20, "disagree": 1, "too_close_to_tell": 7}, "mean_difference": -0.0187, "mean_absolute_difference_as_percent_of_the_mean_size": 4.6, "mean_absolute_difference_in_changes_between_members_as_percent_of_their_mean_size": 22.4}, "RPBE against r²SCAN": {"on_each_member's_sign": {"agree": 8, "disagree": 0}, "on_each_pair's_order": {"agree": 19, "disagree": 2, "too_close_to_tell": 7}, "mean_difference": -0.0275, "mean_absolute_difference_as_percent_of_the_mean_size": 11.4, "mean_absolute_difference_in_changes_between_members_as_percent_of_their_mean_size": 44.3}}}]}